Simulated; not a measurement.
{"formula": "RhPdZnIn", "space_group": "Pmmm", "property": "plasma frequency and Fermi velocity", "method": {"name": "r²SCAN", "program": "The DFT code and BoltzTraP2 26.3.1", "known_error": "In our tests on 28 metals, its plasma frequencies missed the measured ones by 13% in the median and were mostly too high, most of all in the magnets Fe and FeSn, at 1.7 and 2.6 times the measured."}, "notes": ["BoltzTraP2 interpolated the bands from 3520 irreducible k-points. The sums over the Fermi surface are at 300 K, without spin–orbit coupling. The plasma frequency is Drude's, unscreened. All electrons are taken to have one mean free path λ, which isn't calculated. Correlations that make electrons heavier are left out."], "values": {"plasma_frequency_eV": 4.9, "rms_fermi_velocity_1e5_m_per_s": 8.12, "resistivity_times_mean_free_path_1e-16_ohm_m2": 17.3, "lowest_plasma_frequency_eV": 4.36, "highest_plasma_frequency_eV": 5.8, "resistivity_times_mean_free_path_along_best_axis_1e-16_ohm_m2": 12.0, "resistivity_times_mean_free_path_along_worst_axis_1e-16_ohm_m2": 23.0}, "structure": {"cell": {"a": 3.407, "b": 4.226, "c": 4.252}, "sites": [["Rh", "1a", 0, 0, 0], ["Pd", "1g", 0, 0.5, 0.5], ["Zn", "1d", 0.5, 0, 0.5], ["In", "1f", 0.5, 0.5, 0]], "relaxed_in": "r²SCAN", "starting_structure": "a calculated one from the Alexandria database"}, "ground_state": {"method": "r²SCAN", "program": "dft", "energy_above_hull_meV_per_atom": 30, "magnetic_order": "none"}, "notes_on_the_results": {"notes": ["The plasma frequency is 5.80 eV along a, 4.39 along c and 4.36 along b, with a root mean square of 4.90. On their own k-mesh, these sums have 0.21 states per eV and atom at the Fermi level.", "The resistivity times λ is 12.0 × 10⁻¹⁶ Ω m² along a, 21.5 along c and 23.0 along b, with a harmonic mean of 17.3."]}, "run_times": {"this_property": ["r²SCAN single point with band energies, 5 runs (4 atoms, 686 k-points): from 14 s (bands at 200 k-points) to 18 s (bands at 320 k-points) on 4 vCPUs (AMD EPYC), summing to 79 s.", "r²SCAN single point with band energies, 3 runs (4 atoms, 686 k-points): from 9 s (bands at 1,352 k-points) to 9 s (bands at 1,760 k-points) on 16 vCPUs (AMD EPYC), summing to 27 s.", "BoltzTraP2, band interpolation and Boltzmann transport, 3 runs (4 atoms, 4 bands): from 7 s (200 irreducible k-points) to 14 s (1,352 irreducible k-points) on 4 vCPUs (AMD EPYC), summing to 29 s.", "BoltzTraP2, band interpolation and Boltzmann transport (4 atoms, 4 bands, 3,520 irreducible k-points): 56 s on 32 vCPUs (AMD EPYC).", "Together these used 44 vCPU-minutes."]}}